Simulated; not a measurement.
{"formula": "Tl6SCl4", "space_group": "P4/mnc", "property": "electric field gradients and quadrupole couplings", "method": {"name": "r²SCAN+rVV10", "program": "dft", "known_error": "In our tests on 74 crystals, 83 quadrupole couplings of various elements lay typically 10% from the measured ones, and within 25% four times in five, though small ones can be far off."}, "notes": ["The gradients are for atoms at rest. Vzz is the tensor's principal value of largest size. A coupling is the size of eQVzz/h, for the isotope's tabulated quadrupole moment Q (Stone, IAEA, INDC(NDS)-0833, 2021). A site's number counts its element's sites in the structure's order.", "Spin–orbit coupling is left out, which can move the gradients at and beside Tl. In our tests it moved some heavy elements' by next to nothing, and Bi's in Bi₂Se₃ by over half.", "We haven't compared a gradient at Tl1 and Tl2 with measurement, so the known error doesn't cover it.", "The remaining notes are on the crystal's structure and ground state.", "Without spin–orbit coupling, the gap in r²SCAN+rVV10 of a halide of Tl or Pb is typically about 10% too narrow.", "With spin–orbit coupling a gap in r²SCAN+rVV10 is usually too narrow, so it needn't be nearer the real one than the gap without."], "caution": "Some of these results are doubtful; see the notes after them.", "structure": {"cell": {"a": 8.311, "c": 9.167}, "sites": [["Tl", "4e", 0, 0, 0.3069], ["Tl", "8h", 0.1223, 0.328, 0], ["S", "2a", 0, 0, 0], ["Cl", "8g", 0.1635, 0.6635, 0.25]], "relaxed_in": "r²SCAN+rVV10", "starting_structure": "a calculated one from the Materials Project"}, "values": {"sites": {"Tl1": {"Vzz_1e21_V_per_m2": -28.1, "asymmetry": 0.0}, "Tl2": {"Vzz_1e21_V_per_m2": -21.8, "asymmetry": 0.06}, "S": {"Vzz_1e21_V_per_m2": 1.15, "asymmetry": 0.0, "isotope": "33S", "quadrupole_coupling_size_MHz": 1.93, "highest_NQR_line_MHz": 0.967}, "Cl": {"Vzz_1e21_V_per_m2": -0.98, "asymmetry": 0.88, "Vzz_axis": "at right angles to c", "isotope": "35Cl", "quadrupole_coupling_size_MHz": 1.94, "highest_NQR_line_MHz": 1.09}}}, "ground_state": {"method": "r²SCAN+rVV10", "program": "dft", "energy_above_hull_meV_per_atom": 0, "magnetic_order": "none"}, "notes_on_the_results": {"notes": ["By Löwdin's projections, Cl's p orbital along the axis of Vzz holds 1.83 electrons, and the two across it 1.80 each on average. These counts move charge from anions to cations, so they compare only between sites with like neighbours, and to about 0.03 electron. In our tests an imbalance of under 0.2 electron followed the gradient poorly.", "Where the asymmetry is near 1, Vzz's sign and axis say little."]}, "run_times": {"this_property": ["r²SCAN+rVV10 single point with electric field gradients (22 atoms, 64 k-points): 10 s on 16 vCPUs (AMD EPYC).", "r²SCAN+rVV10 single point (22 atoms, 64 k-points): 12 s on 16 vCPUs (AMD EPYC).", "Together these used 5.9 vCPU-minutes."]}}